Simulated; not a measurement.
{"formula": "ZrSnBi", "space_group": "P4/nmm", "property": "optical response and colour of a metal", "method": {"name": "r²SCAN+rVV10", "program": "dft", "known_error": "In our tests on 21 metals, its reflectance near 633 nm missed the measured one by 4 percentage points in the median, but by 19 to 28 in copper, TiN and AuAl₂, and in an earlier test by 38 in VN."}, "notes": ["The spectrum is that of independent particles, without local fields or spin–orbit coupling. The free electrons' damping isn't calculated, but taken as 0.1 eV. The transitions between bands are smeared by 0.1 eV, and their lifetimes, which would smooth peaks and dips, are left out.", "A reflectance is a flat surface's at normal incidence, and the colour is that of its mirror reflection in daylight. They and ε are means over polarisations. The film is free-standing and has that mean ε, and the sunlight is AM1.5G. The sphere is far smaller than the wavelength, and a value for a range is a mean over photon energy.", "The lowest plasmon is taken as the first energy at which ε₁ rises through zero with an ε₂ under 2, or under 5 if that zero is sharp. The strongest peak of energy loss can lie far higher. Over 8 eV ε₁ often grazes zero, so the plasmon can be many eV wide, and another zero could have counted. Its energy hasn't been tested against measurement."], "values": {"unscreened_plasma_energy_of_free_electrons_eV": 4.3, "least_unscreened_plasma_energy_over_polarisations_eV": 2.42, "polarisation_of_plasmon_and_onset": "across c", "lowest_plasmon_eV": 15.95, "interband_onset_eV": null, "reflectance_percent": {"450 nm": 52, "550 nm": 50, "633 nm": 50, "650 nm": 49}, "permittivity_at_633_nm": {"ε1": 14, "ε2": 21}, "interband_ε2": {"0.5 eV": 21, "0.75 eV": 20, "1 eV": 16, "1.25 eV": 16, "1.5 eV": 16, "2 eV": 21, "3 eV": 23, "5 eV": 10}, "colour_CIELAB": {"L*": 76, "a*": -1, "b*": -2, "C*": 2}, "sunlight_absorbed_by_an_opaque_piece_percent": 48, "daylight_through_a_10_nm_film_percent": 19, "width_of_hyperbolic_range_eV": 0.0, "absorption_of_a_small_sphere_in_water_um2_per_um3": {"400 to 700 nm": 8.8, "700 to 1350 nm": 5.2}, "mean_interband_ε2_from_800_to_2500_nm": 17}, "structure": {"origin_choice": 2, "cell": {"a": 4.082, "c": 8.912}, "sites": [["Zr", "2c", 0.25, 0.25, 0.2599], ["Sn", "2a", 0.75, 0.25, 0], ["Bi", "2c", 0.25, 0.25, 0.6191]], "relaxed_in": "r²SCAN+rVV10", "starting_structure": "a calculated one from the Alexandria database"}, "ground_state": {"method": "r²SCAN+rVV10", "program": "dft", "energy_above_hull_meV_per_atom": 0, "magnetic_order": "none"}, "notes_on_the_results": {"notes": ["The free electrons' plasma energy is 4.30 eV (5.0 across c and 2.4 along c). The plasmon is given for light polarised across c, where the crystal conducts best. That polarisation's ε₁ first rises through zero at 1.09 eV, but with an ε₂ of 18 that is too damped to count as a plasmon. The lowest zero that is sharp, or has little loss, is the plasmon at 15.95 eV.", "Up to 8 eV, the mean ε₂ of the transitions between bands has a local peak of 25 at 2.5 eV. For light polarised across c, the ε₂ of the transitions between bands is already over 1 at 0.3 eV, the lowest energy that is looked at, so no onset is given. A clear window, in which it stays under 1 just above the plasmon, is looked for only where the plasmon lies under 5 eV.", "The absorption of a small sphere of it in water has no strong, clear peak between 0.5 and 5 eV, but rises to 44 μm² per μm³ by 5 eV. The sphere's plasmon needs ε₁ near −3.5 and a small ε₂.", "From 0.44 eV to 1.08 eV, ε₁ is negative for one polarisation and positive for another, and that is the widest of several such stretches. But to count as hyperbolic it has to be larger in size than ε₂ in both, and no such range is 0.05 eV wide. Within that stretch it comes nearest at 0.78 eV, where ε is −18 + 26i across c and 14 + 19i along c."]}, "run_times": {"this_property": ["r²SCAN+rVV10 single point with independent-particle optics (6 atoms, 384 k-points, 192-point k-mesh for the optics, 94 bands, k·p interpolation between the k-points): 47 s on 4 vCPUs (AMD EPYC)."]}}